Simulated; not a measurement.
{"formula": "Ca2Ir2Ga3Sn", "space_group": "Cm", "property": "orbital make-up of the electronic states", "method": {"name": "r²SCAN, with Löwdin's projections of the states", "program": "our DFT code", "known_error": "In our tests on 61 crystals, our DFT code and VASP agreed within 0.05 eV on a centre and 1 point on a share nine times in ten, but another choice of orbitals often changes a share by 10 to 60% of itself, and typically moves a centre by 0.1 eV, or by 0.3 for an early metal's d and 0.7 for a metal's p."}, "notes": ["Our DFT code projects the states on free atoms' orbitals, made orthogonal by Löwdin's method, and our own script averages over energy, so counts and shares are approximate.", "A shell's centre is the mean energy of the middle 80% of its filled states, over all its element's atoms, and its marks are the means around their 10% and 90% points. Its count includes its share of the bonds, so a formally empty shell has one too.", "Energies are from the Fermi level, and states are counted down to −12 eV, or −17 for Ga 4s, Ga 4p, Sn 5s and Sn 5p. A shell may have gaps between its marks, so its centre is a mean and needn't be a level. Weight in a distant band can pull a mark far out, and the centre too.", "Densities of states are of both spins, and are converged to about 5%, except beside narrow peaks and in dips. Those at the Fermi level are averaged over about 0.1 eV, so beside a steep edge they take in its tail.", "The rest of the states lies in shells that aren't named, such as most elements' outer s, or in no orbital, as between the atoms. Most metals' empty p shells aren't projected on, so their neighbours' counts and shares take in part of that weight.", "The empty d shell of Ca is projected on for the shares, and not for the counts.", "The d shell of Ca is wide enough to take in part of the neighbours' states, so its weight at the Fermi level can be too high.", "These states are calculated without spin–orbit coupling, which would split Ir 5d and Sn 5p."], "values": {"filled_shells": {"Ir 5d": {"electrons_per_atom": 8.3, "centre_eV": -2.63, "lower_mark_eV": -4.6, "upper_mark_eV": -1.1}, "Ga 4s": {"electrons_per_atom": 1.3, "centre_eV": -6.51, "lower_mark_eV": -9.2, "upper_mark_eV": -2.1}, "Ga 4p": {"electrons_per_atom": 2.3, "centre_eV": -3.08, "lower_mark_eV": -7.3, "upper_mark_eV": -0.5}, "Sn 5s": {"electrons_per_atom": 1.4, "centre_eV": -7.66, "lower_mark_eV": -9.9, "upper_mark_eV": -2.5}, "Sn 5p": {"electrons_per_atom": 2.9, "centre_eV": -3.2, "lower_mark_eV": -6.7, "upper_mark_eV": -0.5}}, "states_at_the_fermi_level_per_eV_per_atom": 0.45, "mean_states_per_eV_per_atom_in_ranges_from_the_fermi_level": {"−1.5 to 0 eV": 0.52, "−0.3 to 0 eV": 0.46, "0 to 0.3 eV": 0.42, "0 to 1.5 eV": 0.34}, "shares_at_the_fermi_level_percent": {"Ga 4p": 33, "Ir 5d": 26, "Ca 3d": 16, "Sn 5p": 11, "Ga 4s": 4, "Sn 5s": 1, "the rest": 8}, "states_at_the_fermi_level_per_eV_per_atom_of_its_element": {"Ca 3d": 0.3, "Ir 5d": 0.47, "Ga 4s": 0.049, "Ga 4p": 0.4, "Sn 5s": 0.041, "Sn 5p": 0.41}}, "structure": {"cell": {"a": 10.59, "b": 4.2, "c": 7.206, "beta": 90.28}, "sites": [["Ca", "2a", 0, 0, 0], ["Ca", "2a", 0.1311, 0, 0.5208], ["Ir", "2a", 0.2735, 0, 0.0163], ["Ir", "2a", 0.8474, 0, 0.5273], ["Ga", "2a", 0.3988, 0, 0.7166], ["Ga", "2a", 0.7211, 0, 0.8269], ["Ga", "2a", 0.7211, 0, 0.2141], ["Sn", "2a", 0.4231, 0, 0.3176]], "relaxed_in": "r²SCAN", "starting_structure": "a calculated one from the Open Quantum Materials Database"}, "ground_state": {"method": "r²SCAN", "program": "our DFT code", "energy_above_hull_meV_per_atom": 28, "magnetic_order": "none"}, "notes_on_the_results": {"notes": ["Within 1.5 eV of the Fermi level the density of states, per eV and atom and averaged over about 0.1 eV, is highest (0.65) at −1.20 eV. Within 1.5 eV of the Fermi level it is lowest (0.22) at the upper end of that range."]}, "run_times": {"this_property": ["Our DFT code, r²SCAN single point with density of states, 2 runs (8 atoms, 405 k-points, 2,601-point k-mesh for the density of states): 69 to 75 s each on 16 vCPUs (AMD EPYC).", "Of these, the runs added for the analysis of the shells (methods run: r²SCAN) used 20 vCPU-minutes.", "Of these, the runs added for the analysis of the Fermi level (methods run: r²SCAN) used 18 vCPU-minutes.", "A calculation may also rest on runs that weren't added for it."]}}